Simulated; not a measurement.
{"formula": "Ca2BiGaO6", "space_group": "P2_1/c", "property": "point defect", "of": {"defect": "Si on Ga's site"}, "method": {"name": "HSE06 supercell at one k-point, with the atoms held where r²SCAN left them after a search in PBEsol, and corrected for its size", "program": "VASP 6.6.1, with our DFT code for the band gap and the permittivities, and pydefect 0.10.1 for the correction"}, "notes": ["Charges from +1 to −1 were calculated, in a supercell of 80 atoms whose images lie 11.0 Å apart. There, at one mean-value k-point, away from Γ, VASP relaxed ten defect structures with PBEsol, and then, with r²SCAN, the best at each charge that the defect held. A relaxation stops, often at its first step in the second functional, once it is predicted to gain under 4 meV more in the first or 8 meV in the second, and that gain is counted. One that runs out of steps may have up to 50 meV left. The size correction (after Kumagai and Oba) uses a static permittivity of 17 to 24 by axis.", "Only the nearest neighbours are listed, so longer bonds may be left out.", "A shallow level's depth isn't the hybrid's own, since the model takes its mass and permittivity from the study in r²SCAN. In such a compound of Bi, HSE06's gap may be too wide as well as too narrow, and the levels' depths err with it.", "The remaining notes are on the crystal's structure and ground state.", "The gap in r²SCAN is typically 20 to 30% too narrow, by our tests."], "caution": "Some of these results are doubtful; see the notes after them.", "structure": {"cell": {"a": 5.487, "b": 5.65, "c": 9.539, "beta": 124.71}, "sites": [["Ca", "4e", 0.2663, 0.0554, 0.7512], ["Bi", "2a", 0, 0, 0], ["Ga", "2d", 0.5, 0, 0.5], ["O", "4e", 0.1553, 0.0369, 0.2575], ["O", "4e", 0.2585, 0.6955, 0.0529], ["O", "4e", 0.3626, 0.2083, 0.0536]], "relaxed_in": "r²SCAN", "starting_structure": "a calculated one from the Alexandria database"}, "values": {"host_band_gap_eV": 2.75, "stable_charges": [1, 0], "further_charges_may_be_stable": true, "transition_levels": [{"charges": "+1/0", "above_valence_band_eV": 2.72, "below_conduction_band_eV": 0.02, "kind": "shallow donor"}]}, "ground_state": {"method": "r²SCAN", "program": "our DFT code", "energy_above_hull_meV_per_atom": 8, "magnetic_order": "none"}, "notes_on_the_results": {"notes": ["VASP then ran HSE06 on two of the defect's structures and on the perfect cell, with the atoms held. Those are the states that were stable in r²SCAN or might become so, and the hybrid hasn't tested any other charge. The valence-band top is the perfect cell's highest level, moved by r²SCAN's step from its k-point to the true top, and the gap of 2.7 eV is HSE06's by our DFT code. These values leave out spin–orbit coupling, which widens the ground state's gap by 0.02 eV.", "As the Fermi level rises through the gap, the defect's charge goes from +1 to 0. (+1/0) is shallow: no deeper state of its electron was found, and a hydrogen-like model with a calculated band mass of 0.62 free-electron masses binds it by roughly 0.023 eV. No negative state was found to be stable in the gap.", "Counting from the valence-band top, the study from r²SCAN's energies, in the same gap, has (+1/0) shallow, about 0.023 eV from the conduction-band bottom by a hydrogen-like model.", "At a charge of +1, it has 6 O at 1.83 Å, where Ga had 6 O at 2.00 Å.", "In HSE06 some of the charge is in a band at a charge of 0, so that state is left out.", "At a charge of −1 the extra electrons spread widely from each of the search's usual starting structures that settled in PBEsol, whose conduction band lies too low. So four distorted starting structures were relaxed again at a k-point where that band lies 0.27 eV higher. None gave a settled structure with those electrons localised in the gap. A DX centre isn't ruled out.", "These further numbers aren't settled. A state at a charge of 0 isn't counted, since some of the charge is in a band. If it is counted, then by HSE06's own states, at +1 and 0, (+1/0) lies 0.15 eV inside the conduction band. The energy of so spread an electron depends on the cell. At its one k-point, the perfect crystal's lowest empty level lies 0.45 eV above the conduction-band bottom, and the electron gains up to 0.13 eV by exchange with itself."], "on_the_method": {"known_error": "Twenty donors' levels were 0.13 eV from measured ones on average, but the eight deeper than 0.1 eV were 0.3 off and the worst 1.2."}}, "run_times": {"this_property": ["Our DFT code, r²SCAN single point (20 atoms, 36 k-points): 17 s on 4 vCPUs (Intel Xeon).", "Our DFT code, HSE06 single point with band energies (20 atoms, 40 k-points, bands at 3 k-points): 2.1 min on 16 vCPUs (Intel Xeon).", "Our DFT code, r²SCAN single point with band energies (20 atoms, 72 k-points, bands at 4 k-points): 31 s on 4 vCPUs (Intel Xeon).", "Our DFT code, r²SCAN DFPT Γ-point phonons, permittivity and Born charges with their ground state (20 atoms, 75 k-points, further k-points of its own for the field's response): 2.8 min on 16 vCPUs (Intel Xeon).", "pydefect, finite-size charge corrections, 10 runs: 2 s each on 4 vCPUs (AMD EPYC), summing to 20 s.", "Its runs, timed or not, include those on the perfect crystal, and the semilocal search for the defect's structures."]}}